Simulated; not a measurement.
{"film": "amorphous SiBCN with 8% H", "gas": "He", "method": "Plane-wave PAW DFT in VASP 6.6.1, at Γ, in fixed periodic cells with one neutral molecule or atom of the gas. The learned potential PET-MAD-S 1.6, with D3, proposed the sites and paths, and chose the optimiser's steps. Any structure here was then relaxed on r²SCAN+rVV10's own forces, with a cutoff of 400 eV and VASP's standard PAW datasets for most non-metals. Those settings also gave the vibrations, and leave multiple bonds such as N₂'s about 1% too long. Energies are single points at those structures, with more accurate datasets and a cutoff of 600 eV, in r²SCAN+rVV10, rev-vdW-DF2, PBE0-D3(BJ) and r²SCAN. The last lacks long-range dispersion, and any of them may prefer another site or path than the first's. Spin is assumed to be absent. Energies have no zero-point or thermal term, unless they say so.", "cells": "The film is modelled by 5 periodic cells, with no surface, which were chosen from 12 for a low energy and a wide gap. Each was built from chosen groups, with no dangling bond, by Wooten, Winer and Weaire's bond switching on our own rough springs, at a chosen 2.3 g/cm³, so its chemistry is assumed, and a deposited film has more defects. The learned potential PET-MAD-S 1.6 then relaxed each, with or without a brief anneal, and kept whichever of 20 or more local disturbances lowered it, and r²SCAN+rVV10 relaxed it to zero stress. Relaxing them broke a few bonds in four of the five, so their gaps may be those of defects. This case tried 5 of them, with their atoms relaxed again in VASP.", "check_against_measurements": "This case has no verdict of its own. r²SCAN+rVV10's medians, with zero-point energy, were compared with measurements by marks that were set beforehand. Plain, melt-quenched amorphous SiO₂ passes, against silica glass. For He, Ne, H₂, O₂, Ar and N₂ the barriers to diffusion are off by 0.11 eV (14%) on average, and the permeabilities, at 200 to 1,000 °C, by a factor of 5. With Kr too, the permeabilities' activation energies are off by 0.16 eV (19%). Ar's barriers are too high, and O₂'s and N₂'s too low. SiO₂ of ordinary density that was built by bond switching is too open: its permeabilities are about 30 times too high, and their activation energies just miss their mark of 25%. A looser set of four barriers to diffusion, whose real films may differ from these cells, is off by 44%, and misses its mark of 35%. He's in amorphous ZrSiO₄ is within 1%, and water's is too low by under 10% in SiO₂ and by about a quarter in porous SiCOH, but H₂'s in hydrogenated carbon is six times too high. Against membranes that probably have pores or defects, with no mark, the activation energies of He and H₂ in SiC:H are six to eight times too high, and in the most methylated SiCOH, He's is about 20% too high and CO₂'s a third of the measured one. So a deposited film may pass a gas far more easily than these cells do.", "known_errors": "These are of the barrier to permeation in r²SCAN+rVV10, with percentages of the values' mean size. A case's cells scatter by 0.42 eV (37%) on average, as a standard deviation, so a median of five is itself rough. In cells of 22 films, nearly all of light elements, eight k-points or single points in a second code (our DFT code) each moved it by under 0.01 eV (under 1%) on average. Relaxing at the final settings moved it by 0.02 eV (1%), mostly through one cell that fell by a fifth. In the learned potential, eight copies of the cell with one molecule lowered it by 0.04 eV (3%) on average, and by up to 0.12 eV, in the 20 that converged. A harder search from another seed gave the same value, to 0.03 eV, in 24 of 28 cells, a lower one in two, a higher one in one, and no path in one. ", "film_alone": {"atoms_in_a_cell": {"Si": 28, "B": 24, "N": 54, "C": 8, "H": 10}, "density_g_per_cm3": 2.39, "median_gap_at_Γ_eV": {"r²SCAN+rVV10": 2.67, "rev-vdW-DF2": 2.27, "PBE0-D3(BJ)": 4.09, "r²SCAN": 2.69}}, "definitions": "A cell's path is the lowest that was found on which the gas can go on without end, in any one direction, through the periodic film. A window is a narrow place between two voids, and a top is a maximum of the energy along a path. The barrier to permeation is the highest top's energy minus the free gas's, and is negative where the whole path lies below that. The barrier to diffusion is that top's energy minus the cell's lowest site's, for a gas that has come to equilibrium among the sites. The gas has to stay whole, with no new covalent bond, though it may bind to a metal's ion, and H₂O, NH₃, HF and H₂ to any cation. Nothing here includes pinholes, cracks, grain boundaries, pores wider than a cell or transport after a reaction, any of which can carry far more in a real film. The potential searched the windows, dropping any hop in which the gas reacts, and it alone shows that a path joins up. DFT converged those of its tops that could be the highest, and their rivals, and then relaxed to both sides of the highest. A ring is a loop of the film's bonds at that top. The gas is followed in straight lines from the top to the minima on both sides, and may cross the smallest ring well before or after the top, which counts only if that ring is still whole. A larger ring is also named if one was found around the gas at the top. A top's lowest vibration is taken for the one along the path, and is left out. The gas's vibrations are harmonic, with the film held. One whose force constant is negative or under 0.05 eV/Å² is listed as soft, and is raised to that wherever it's used. The film's strain energy is that of its atoms as they stand, with the gas taken away, minus the relaxed film's. Two of the film's atoms count as bonded up to 0.33 Å beyond their covalent radii's sum, but not a metal to a metal, Si or Ge, nor two cations that only share an edge. A bond is listed as broken or made only if their distance also changes by more than 0.5 Å.", "cells_with_a_value": 5, "median_barrier_to_permeation_eV": {"r²SCAN+rVV10": 0.26, "rev-vdW-DF2": 0.31, "PBE0-D3(BJ)": 0.22, "r²SCAN": 0.31}, "methods_with_dispersion_agree_on_that": {"on_the_sign": true, "spread_eV": 0.09, "as_a_percent_of_r²SCAN+rVV10's": 35}, "median_barrier_to_diffusion_eV": {"r²SCAN+rVV10": 0.3, "rev-vdW-DF2": 0.37, "PBE0-D3(BJ)": 0.27, "r²SCAN": 0.31}, "r²SCAN+rVV10's_medians_with_the_gas's_zero-point_energy_eV": {"permeation": 0.31, "diffusion": 0.33}, "rough_permeability": {"about": "By transition-state theory at each cell's highest top alone: (kT/h) × (q_top/q_gas) × exp(−E/kT) × L²/(3V) ÷ RT. E is the barrier to permeation with no zero-point energy, L the path's repeat and V the cell's volume. q_top is the partition function of the gas's vibrations there, less the lowest, and q_gas the free ideal gas's in a unit volume, both from the bottoms of their wells. Every method takes r²SCAN+rVV10's vibrations. For a dilute gas, the flux through a film is this times the difference in pressure, divided by the thickness. It leaves out other paths and tops, tunnelling, the film's own motion and any change in the film on heating. It's therefore uncertain by a power of ten at best, and by many where the barrier is high, the film is cold or the cells differ.", "median_log10_of_mol_per_m_s_Pa": {"25 °C": {"r²SCAN+rVV10": -18.0, "rev-vdW-DF2": -18.9, "PBE0-D3(BJ)": -17.4, "r²SCAN": -18.8}, "200 °C": {"r²SCAN+rVV10": -16.2, "rev-vdW-DF2": -16.8, "PBE0-D3(BJ)": -15.8, "r²SCAN": -16.7}, "400 °C": {"r²SCAN+rVV10": -15.3, "rev-vdW-DF2": -15.7, "PBE0-D3(BJ)": -15.0, "r²SCAN": -15.6}}, "r²SCAN+rVV10's_in_each_cell": {"25 °C": [-17.7, -15.1, -21.2, -28.8, -18.0], "200 °C": [-16.0, -14.3, -18.2, -23.1, -16.2], "400 °C": [-15.1, -13.8, -16.7, -20.2, -15.3]}}, "by_cell": {"cell 1": {"search": "The potential tried 71 windows and relaxed 6 hops among 32 sites, in 4,045 force calls. The path repeats after 11.1 Å. DFT was run at 2 of its 4 tops, and at 0 of rival paths.", "highest_top": {"energy_above_the_free_gas_eV": {"r²SCAN+rVV10": 0.24, "rev-vdW-DF2": 0.29, "PBE0-D3(BJ)": 0.21, "r²SCAN": 0.29}, "r²SCAN+rVV10": {"it_is": "a converged saddle", "zero-point_energy_above_the_free_gas's_eV": 0.04, "gas's_wavenumbers_per_cm": [270, 450], "nearest_contacts_Å": "He···H 1.99, He···N 2.44, He···N 2.48, He···N 2.62, He···Si 2.70, He···N 2.70", "gas's_Bader_charge": -0.02, "from_its_centre_to_the_untouched_film's_nearest_atom_Å": 1.95, "film's_largest_move_Å": "H 0.08", "film's_strain_energy_eV": 0.02, "film's_bonds_changed": "none", "film's_atoms_within_4_Å_of_that_centre": "H 1.59 -0.42 -1.12; N 1.40 1.50 1.32; N -1.47 -1.39 -1.42; N -2.52 0.04 0.70; Si -2.22 -1.54 0.09; N 2.54 -0.12 -0.91; Si 2.60 1.30 0.13; B -1.92 -0.36 -2.31; N -1.24 -2.60 0.98; H -1.44 2.42 1.45; B -3.24 0.80 -0.29; N -0.84 3.16 1.08; B -2.75 0.11 2.14; Si 1.46 1.07 3.04; Si 0.70 3.02 1.74; C -3.11 0.51 -1.84; H 2.05 -2.15 -2.14; N -2.05 -0.82 2.95; N 0.64 -0.30 3.65; H 0.98 -1.22 3.39; Si -1.80 -2.45 2.58"}}, "barrier_to_diffusion_eV": {"r²SCAN+rVV10": 0.29, "rev-vdW-DF2": 0.35, "PBE0-D3(BJ)": 0.26, "r²SCAN": 0.29}, "the_step_across_that_top_in_r²SCAN+rVV10": {"gas's_move_Å": 5.5, "film's_largest_move_Å": 0.0, "smallest_ring_found_that_the_gas_passes_through": "Si₆B₄N₁₀", "larger_ring_found_around_the_gas_at_the_top": "Si₈B₃N₁₁", "top_above_the_minima_on_its_two_sides,_at_the_relaxations'_settings_eV": [0.29, 0.25]}}, "cell 2": {"search": "The potential tried 72 windows and relaxed 25 hops among 27 sites, in 7,004 force calls. The path repeats after 11.1 Å. DFT was run at 1 of its 5 tops, and at 3 of rival paths.", "highest_top": {"energy_above_the_free_gas_eV": {"r²SCAN+rVV10": 0.1, "rev-vdW-DF2": 0.12, "PBE0-D3(BJ)": 0.09, "r²SCAN": 0.15}, "r²SCAN+rVV10": {"it_is": "a converged saddle", "zero-point_energy_above_the_free_gas's_eV": 0.03, "gas's_wavenumbers_per_cm": [220, 330], "nearest_contacts_Å": "He···H 1.91, He···H 2.14, He···B 2.72, He···N 2.72, He···N 2.74, He···B 2.74", "gas's_Bader_charge": -0.02, "from_its_centre_to_the_untouched_film's_nearest_atom_Å": 1.82, "film's_largest_move_Å": "H 0.13", "film's_strain_energy_eV": 0.01, "film's_bonds_changed": "none", "film's_atoms_within_4_Å_of_that_centre": "H -1.61 0.20 1.01; H 1.11 -1.82 -0.18; B 1.26 2.35 -0.52; N 2.07 1.34 -1.17; N -1.84 0.41 1.98; B 1.75 0.27 -2.08; N 1.12 -2.30 -1.08; N -0.12 2.74 -0.93; N -0.73 2.68 1.40; B -1.42 1.76 2.35; C 0.69 0.37 -3.23; B -1.00 3.23 0.06; Si -1.17 -0.18 -3.21; Si -0.34 -3.05 -1.66; N -1.09 -1.89 -2.79; B 2.12 -2.04 -2.07; H -1.87 -3.10 0.16; N 2.85 -0.75 -2.20; H -0.10 3.25 -1.82; N 1.91 3.16 0.54; N -1.20 -3.69 -0.33; N -2.89 0.36 -2.74"}}, "barrier_to_diffusion_eV": {"r²SCAN+rVV10": 0.15, "rev-vdW-DF2": 0.19, "PBE0-D3(BJ)": 0.15, "r²SCAN": 0.15}, "the_step_across_that_top_in_r²SCAN+rVV10": {"gas's_move_Å": 3.6, "film's_largest_move_Å": 0.0, "smallest_ring_found_that_the_gas_passes_through": "Si₄B₅N₉", "top_above_the_minima_on_its_two_sides,_at_the_relaxations'_settings_eV": [0.01, 0.14]}}, "cell 3": {"search": "The potential tried 71 windows and relaxed 7 hops among 25 sites, in 5,653 force calls. The path repeats after 11.2 Å. DFT was run at 1 of its 3 tops, and at 0 of rival paths.", "highest_top": {"energy_above_the_free_gas_eV": {"r²SCAN+rVV10": 0.45, "rev-vdW-DF2": 0.51, "PBE0-D3(BJ)": 0.42, "r²SCAN": 0.5}, "r²SCAN+rVV10": {"it_is": "a converged saddle", "zero-point_energy_above_the_free_gas's_eV": 0.05, "gas's_wavenumbers_per_cm": [260, 590], "nearest_contacts_Å": "He···H 1.74, He···H 2.17, He···B 2.21, He···N 2.35, He···N 2.38, He···C 2.62", "gas's_Bader_charge": -0.03, "from_its_centre_to_the_untouched_film's_nearest_atom_Å": 1.46, "film's_largest_move_Å": "H 0.30", "film's_strain_energy_eV": 0.07, "film's_bonds_changed": "none", "film's_atoms_within_4_Å_of_that_centre": "H -1.38 0.41 0.97; H 0.19 1.90 -1.04; B 1.81 -1.27 0.12; N 2.14 -0.27 -0.95; N -1.92 1.23 0.69; C 0.78 -2.50 -0.02; N -1.54 -1.89 -1.06; N 1.06 2.36 -0.80; B -0.24 -2.49 -1.28; N 2.56 -1.15 1.32; Si 2.50 1.51 -1.12; B -3.11 0.70 -0.12; B -2.28 -1.13 -2.06; N -0.06 1.94 2.68; N -1.41 -2.58 1.59; N -2.89 0.08 -1.68; H -0.24 1.07 3.18; Si -1.44 2.52 1.70; B -0.05 -3.08 1.38; B 3.31 0.11 1.37; Si -2.08 -3.05 0.05; Si 0.87 3.75 0.18; N -3.78 -0.42 0.74; Si 1.66 2.37 2.72; Si 3.23 -0.52 -2.27"}}, "barrier_to_diffusion_eV": {"r²SCAN+rVV10": 0.49, "rev-vdW-DF2": 0.57, "PBE0-D3(BJ)": 0.47, "r²SCAN": 0.5}, "the_step_across_that_top_in_r²SCAN+rVV10": {"gas's_move_Å": 9.9, "film's_largest_move_Å": 0.0, "smallest_ring_found_that_the_gas_passes_through": "Si₃B₄CN₆", "top_above_the_minima_on_its_two_sides,_at_the_relaxations'_settings_eV": [0.5, 0.5]}}, "cell 4": {"search": "The potential tried 71 windows and relaxed 14 hops among 24 sites, in 5,163 force calls. The path repeats after 10.5 Å. DFT was run at 2 of its 8 tops, and at 0 of rival paths.", "highest_top": {"energy_above_the_free_gas_eV": {"r²SCAN+rVV10": 0.86, "rev-vdW-DF2": 0.89, "PBE0-D3(BJ)": 0.86, "r²SCAN": 0.92}, "r²SCAN+rVV10": {"it_is": "a converged saddle", "zero-point_energy_above_the_free_gas's_eV": 0.07, "gas's_wavenumbers_per_cm": [440, 710], "nearest_contacts_Å": "He···N 2.16, He···N 2.23, He···N 2.25, He···H 2.27, He···B 2.28, He···N 2.44", "gas's_Bader_charge": -0.04, "from_its_centre_to_the_untouched_film's_nearest_atom_Å": 2.01, "film's_largest_move_Å": "N 0.23", "film's_strain_energy_eV": 0.13, "film's_bonds_changed": "none", "film's_atoms_within_4_Å_of_that_centre": "N -1.68 -0.55 -1.24; N 1.11 1.91 0.34; N 1.68 -0.19 1.49; H -0.14 -2.21 -0.47; B 2.05 0.84 0.54; N -0.37 -2.36 0.52; H 1.57 -0.22 -1.94; Si 0.97 -1.76 1.52; Si -2.22 1.13 -1.07; Si -0.69 -0.21 -2.62; N 1.01 -0.57 -2.71; N -1.03 1.48 -2.34; B 1.09 2.62 -0.91; B 0.79 2.46 1.65; N -2.55 1.93 0.48; Si -2.04 -2.53 0.87; N -2.25 -1.43 2.10; N 2.21 -2.52 0.52; B -2.84 -1.41 -1.34; N 3.39 1.10 0.07; N 2.12 2.33 -1.84; H 3.09 -2.01 0.65; Si 2.47 0.53 2.82; N 1.54 2.02 2.83; N 0.09 3.62 -1.26; N -0.20 3.51 1.59; H 0.30 -3.87 0.30; B 3.29 1.64 -1.33; C 0.29 -1.98 3.36; N -3.22 -2.26 -0.30"}}, "barrier_to_diffusion_eV": {"r²SCAN+rVV10": 0.91, "rev-vdW-DF2": 0.94, "PBE0-D3(BJ)": 0.9, "r²SCAN": 0.91}, "the_step_across_that_top_in_r²SCAN+rVV10": {"gas's_move_Å": 3.6, "film's_largest_move_Å": 0.3, "smallest_ring_found_that_the_gas_passes_through": "Si₄B₃N₇", "top_above_the_minima_on_its_two_sides,_at_the_relaxations'_settings_eV": [0.73, 0.16]}}, "cell 5": {"search": "The potential tried 72 windows and relaxed 14 hops among 26 sites, in 5,334 force calls. The path repeats after 11.5 Å. DFT was run at 1 of its 5 tops, and at 1 of rival paths.", "highest_top": {"energy_above_the_free_gas_eV": {"r²SCAN+rVV10": 0.26, "rev-vdW-DF2": 0.31, "PBE0-D3(BJ)": 0.22, "r²SCAN": 0.31}, "r²SCAN+rVV10": {"zero-point_energy_above_the_free_gas's_eV": 0.05, "gas's_wavenumbers_per_cm": [300, 450], "nearest_contacts_Å": "He···H 1.75, He···B 2.38, He···H 2.54, He···N 2.55, He···N 2.58, He···N 2.60", "gas's_Bader_charge": -0.03, "from_its_centre_to_the_untouched_film's_nearest_atom_Å": 1.64, "film's_largest_move_Å": "H 0.15", "film's_strain_energy_eV": 0.02, "film's_bonds_changed": "none", "film's_atoms_within_4_Å_of_that_centre": "H 0.51 -1.45 0.84; B -2.28 0.51 -0.49; H 2.16 0.47 -1.25; N -1.63 1.20 -1.55; N -2.19 1.06 0.85; N 0.73 -2.42 0.62; N 2.45 0.82 -0.33; H -0.56 -1.44 -2.12; N 0.08 2.67 0.25; Si 1.66 2.40 -0.45; Si -0.63 2.59 -1.31; N 0.95 2.25 -2.04; N -3.17 -0.62 -0.73; N -1.42 -1.85 -2.47; B -2.76 0.25 2.08; Si 3.52 -0.31 0.40; B 2.08 -2.84 0.82; N -2.12 -2.93 0.22; Si -2.64 -2.19 -1.26; Si -0.59 -3.56 0.59; N -2.63 -1.21 2.38; H -1.90 -1.40 3.07; N 3.21 -1.93 0.95; B -2.19 1.72 -2.75; B -3.45 1.77 0.85"}}, "barrier_to_diffusion_eV": {"r²SCAN+rVV10": 0.3, "rev-vdW-DF2": 0.37, "PBE0-D3(BJ)": 0.27, "r²SCAN": 0.31}, "the_step_across_that_top_in_r²SCAN+rVV10": {"gas's_move_Å": 6.1, "film's_largest_move_Å": 0.0, "smallest_ring_found_that_the_gas_passes_through": "Si₅B₂N₇", "top_above_the_minima_on_its_two_sides,_at_the_relaxations'_settings_eV": [0.3, 0.31]}}}, "run_times": ["r²SCAN+rVV10 relaxation and vibrations of the free gas, in VASP (1 atoms): 45 s on 16 vCPUs (AMD EPYC).", "single points in r²SCAN+rVV10, then rev-vdW-DF2, then r²SCAN, then PBE0-D3(BJ), in VASP, 16 runs (1 to 125 atoms): 185 to 2,010 s each on 16 vCPUs (AMD EPYC, Intel Xeon).", "r²SCAN+rVV10 relaxation of the film alone, in VASP, 5 runs (124 atoms): 172 to 258 s each on 16 vCPUs (AMD EPYC, Intel Xeon).", "the search for sites and paths with the learned potential PET-MAD-S 1.6, 5 runs (125 atoms): 611 to 1,253 s each on 16 vCPUs (AMD EPYC, Intel Xeon).", "r²SCAN+rVV10 relaxation of the gas at a site, in VASP, 20 runs (125 atoms): 136 to 523 s each on 16 vCPUs (AMD EPYC, Intel Xeon).", "r²SCAN+rVV10 search for the saddle at a top, in VASP, 11 runs (125 atoms): 281 to 1,787 s each on 16 vCPUs (AMD EPYC, Intel Xeon).", "r²SCAN+rVV10 relaxations from both sides of the highest top, in VASP, 5 runs (125 atoms): 603 to 1,312 s each on 16 vCPUs (AMD EPYC).", "single points in r²SCAN+rVV10, in VASP, 10 runs (124 atoms): 170 to 352 s each on 16 vCPUs (AMD EPYC, Intel Xeon).", "r²SCAN+rVV10 vibrations of the gas in the held film, in VASP, 10 runs (125 atoms): 237 to 387 s each on 16 vCPUs (AMD EPYC, Intel Xeon)."]}